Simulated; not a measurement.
{"formula": "La4Mn3RuSi4", "space_group": "P-4m2", "property": "magnetic moments under pressure", "method": {"name": "r²SCAN, from cells of slightly less and more volume with the shape and atoms relaxed, at 0 K", "program": "dft", "known_error": "In our tests of r²SCAN on three strongly magnetic metals, the net moment's fall with pressure was within 12% of the measured one in two of them, but three times too small in YFe₂, and in 29 crystals whose d ln m/d ln V was 1 or more, another meta-GGA found no magnetic order in half, and typically differed by a factor of two in the rest."}, "notes": ["The remaining notes are on the crystal's structure and ground state.", "r²SCAN can give a metal moments that are too large, or that the real one lacks, and can choose the wrong order."], "caution": "The crystal's structure or ground state is in some doubt; see the notes after the results.", "structure": {"cell": {"a": 4.164, "c": 15.06}, "sites": [["La", "2g", 0, 0.5, 0.1661], ["La", "2g", 0, 0.5, 0.6594], ["Mn", "1a", 0, 0, 0], ["Mn", "1b", 0.5, 0.5, 0], ["Mn", "1c", 0.5, 0.5, 0.5], ["Ru", "1d", 0, 0, 0.5], ["Si", "2g", 0, 0.5, 0.4117], ["Si", "2g", 0, 0.5, 0.9026]], "relaxed_in": "r²SCAN", "starting_structure": "a calculated one, made by putting other elements into a structure from the Materials Project or the Crystallography Open Database and relaxing it with the learned potential PET-OMat"}, "values": {"log_moment_slope_with_log_volume": 0.53, "hydrostatic_bulk_modulus_GPa": 57.2}, "ground_state": {"method": "r²SCAN", "program": "dft", "energy_above_hull_meV_per_atom": 25, "magnetic_order": "ferrimagnetic", "kind_of_order_is_decided_in_this_method": false}, "notes_on_the_results": {"notes": ["With 2% less and more volume (steps of 0.02 in ln V), and the shape and atoms relaxed, in the same magnetic order, the pressure changes by +1.24 and −1.05 GPa, which is a bulk modulus of 57.2 GPa. Each 1% of volume changes a by 0.16% and c by 0.67%.", "The integral of the spin density's size, which is 1.17 μB per atom, changes by −1.15% when squeezed and by +0.95% when stretched, so d ln m/d ln V is 0.53. The net moment changes by −0.001 and +0.001 μB per formula unit.", "The remaining notes are on the crystal's structure and ground state.", "The magnetic order is undecided, since the lowest states are too close to rank with confidence."]}, "run_times": {"this_property": ["r²SCAN relaxation in a fixed cell, 7 runs (12 atoms, 324 k-points, spin-polarised): from 32 s (2 steps) to 1.9 min (4 steps) on 16 vCPUs, summing to 8.8 min."]}}